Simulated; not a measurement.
{"formula": "Ti2Ni2AlBi", "space_group": "I-42d", "property": "refractive index and optical absorption", "method": {"name": "r²SCAN by independent particles, moved to HSE06's gap, without excitons, local fields, phonons or spin–orbit coupling", "program": "dft", "known_error": "In our tests on 54 crystals with direct gaps over 1.2 eV, it missed the refractive index measured below the gap by 3% on average, while Abbe numbers were about a quarter too high, and absorption near the edge was often only half the measured."}, "notes": ["If p, d or f levels of Bi form a band edge, spin–orbit coupling mixes them, which can brighten a weak or forbidden transition, though not one that parity forbids.", "The onsets share the error of HSE06's gap. In our tests on eight compounds of Cr, Fe, Co or Ni without moments, HSE06's gap was always wider than the measured one, by 0.5 to 2.3 eV, about as much as it lay above plain r²SCAN's.", "The remaining notes are on the crystal's structure and ground state.", "Without spin–orbit coupling, the gap in r²SCAN of a compound of Pb, Bi or Po can be far wider than the real one, as it is in PbTe and Bi₂Te₃."], "values": {"refractive_index_at_long_wavelengths": 4.77, "electronic_permittivity": 22.8, "refractive_index_at_589_nm": 4.57, "refractive_index_at_589_nm_by_polarisation": {"across c": 4.77, "along c": 4.17}, "birefringence_at_long_wavelengths": 0.033, "birefringence_at_589_nm": 0.598, "abbe_number": null, "onset_of_direct_absorption_at_1_per_μm_eV": 1.0, "onset_above_band_gap_eV": 0.34, "onset_of_direct_absorption_at_10_per_μm_eV": 1.37, "direct_absorption_at_589_nm_per_μm": 61, "efficiency_of_an_ideal_solar_cell_0.5_μm_thick_by_direct_absorption_percent": 17.0}, "structure": {"cell": {"a": 5.872, "c": 11.739}, "sites": [["Ti", "8c", 0, 0, 0.2409], ["Ni", "8d", 0.2318, 0.25, 0.125], ["Al", "4a", 0, 0, 0], ["Bi", "4b", 0, 0, 0.5]], "relaxed_in": "r²SCAN", "starting_structure": "a calculated one from the Open Quantum Materials Database"}, "ground_state": {"method": "r²SCAN", "program": "dft", "energy_above_hull_meV_per_atom": 49, "magnetic_order": "none"}, "notes_on_the_results": {"notes": ["Every transition is moved up by 0.07 eV, which makes the least direct gap 0.66 eV, as in HSE06. That is also its band gap.", "The transition across r²SCAN's least direct gap, at Γ, is forbidden or nearly so: its Kane energy 2|p|²/m is under 0.01 eV. The first transition at that point whose mean Kane energy is 1 eV or more lies 1.04 eV higher.", "Direct absorption that is under 1 per μm, but can still matter in a thick piece, begins at the least direct gap of 0.66 eV.", "The polarisations' onsets lie close together: their spread, from where one reaches 1 per μm to where all do, is 0.03 eV.", "Up to 8 eV, the mean ε₂, smoothed by 0.1 eV, has peaks of 33 at 1.9 eV, 18 at 4.2 eV and 7.0 at 6.6 eV.", "Light of 589 nm lies above the direct gap, so the index there is the real part of a complex one, which we haven't tested and which can change fast with the wavelength. The mean index doesn't rise from 656 nm to 486, where it is 5.47 and 3.72, so it has no Abbe number.", "Sunlight (AM1.5G) offers 61.1 mA/cm² above the band gap of 0.66 eV, of which a film 500 nm thick on a mirror, with no reflection at its front, absorbs 48.3. With only the radiative loss of a perfect absorber with that gap, a film's efficiency would be 17.0%."]}, "run_times": {"this_property": ["HSE06 single point with band energies (12 atoms, 75 k-points, bands at 6 k-points): 35 s on 16 vCPUs (AMD EPYC).", "r²SCAN single point with independent-particle optics (12 atoms, 144 k-points, 36-point k-mesh for the optics, 160 bands, k·p interpolation between the k-points): 48 s on 4 vCPUs (AMD EPYC).", "r²SCAN single point with independent-particle optics (12 atoms, 144 k-points, 1 k-point for the optics, 57 empty bands): 27 s on 4 vCPUs (AMD EPYC).", "Together these used 14 vCPU-minutes."]}}